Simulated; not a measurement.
{"formula": "Y3CuSiS7", "space_group": "P6_3", "property": "point defect", "of": {"defect": "Ho on Y's site"}, "method": {"name": "HSE06 supercell at one k-point, with the atoms held where r²SCAN left them after a search in PBEsol, and corrected for its size, with the 4f electrons of Ho held in the core, as many as Ho³⁺ has", "program": "VASP 6.6.1, with our DFT code for the band gap and the permittivities, and pydefect 0.10.1 for the correction", "known_error": "This sort of defect wasn't checked systematically, but donors' levels deeper than 0.1 eV were 0.3 eV from measured ones on average, and anion vacancies' 0.5 eV; any level at which the 4f shell of Ho gains or loses an electron is missing, and so is any charge that needs one; it binds localised holes less deeply than our study in r²SCAN, by up to 2 eV in the widest gaps."}, "notes": ["Charges from +2 to −2 were calculated, in a supercell of 48 atoms whose images lie 9.9 Å apart. There, at one mean-value k-point, away from Γ, VASP relaxed 16 defect structures with PBEsol, and then, with r²SCAN, the best at each charge that the defect held. A relaxation stops, often at its first step in the second functional, once it is predicted to gain under 4 meV more in the first or 8 meV in the second, and that gain is counted. One that runs out of steps may have up to 50 meV left. The size correction (after Kumagai and Oba) uses a static permittivity of 14.5 to 17.0 by axis.", "The 4f electrons of Ho are held in the core, so any band edge, level or trapping that they would bring is left out.", "An electron that might trap itself beside it wasn't sought. Only the nearest neighbours are listed, so longer bonds may be left out.", "The remaining notes are on the crystal's structure and ground state.", "r²SCAN puts Cu's and Ag's filled d levels too high, so such a compound's gap is typically 0.6 to 1.1 eV too narrow, and can close."], "caution": "Some of these results are doubtful; see the notes after them.", "values": {"host_band_gap_eV": 2.75, "stable_charges": [0], "transition_levels": []}, "structure": {"cell": {"a": 9.887, "c": 5.704}, "sites": [["Y", "6c", 0.1291, 0.3574, 0], ["Cu", "2a", 0, 0, 0.4558], ["Si", "2b", "1/3", "2/3", 0.5892], ["S", "2b", "1/3", "2/3", 0.2209], ["S", "6c", 0.0941, 0.2565, 0.4713], ["S", "6c", 0.1072, 0.5835, 0.7375]], "relaxed_in": "r²SCAN", "starting_structure": "a calculated one from the Materials Project"}, "ground_state": {"method": "r²SCAN", "program": "our DFT code", "energy_above_hull_meV_per_atom": 0, "magnetic_order": "none"}, "notes_on_the_results": {"notes": ["VASP then ran HSE06 on two of the defect's structures and on the perfect cell, with the atoms held. Those are the states that were stable in r²SCAN or might become so, and the hybrid hasn't tested any other charge. The valence-band top is the perfect cell's highest level, moved by r²SCAN's step from its k-point to the true top, and the gap of 2.7 eV is HSE06's by our DFT code.", "The defect is neutral at every Fermi level, with no level found in the gap. No positive state was found to be stable in the gap. No negative state was found to be stable in the gap.", "Counting from the valence-band top, the study from r²SCAN's energies, in the same gap, has (+1/0) at 0.12 eV. That study's energy at a charge of +1 isn't plain r²SCAN's, whose self-interaction tends to spread a carrier. The trapped hole's energy is taken from its orbital, as calculated in the same structure without that carrier.", "At a charge of 0, it has 8 S at 2.74 to 3.13 Å and 1 Cu at 3.08 Å, where Y had 8 S at 2.76 to 3.14 Å and 1 Cu at 3.11 Å.", "In HSE06 some of the charge is in a band at a charge of +1, so that state is left out.", "These further numbers aren't settled. A state at a charge of +1 isn't counted, since some of the charge is in a band. If it is counted, then by HSE06's own states, at +1 and 0, (+1/0) lies 0.04 eV above the valence-band top. The energy of so spread a hole depends on the cell. At its one k-point, the perfect crystal's highest filled level lies 0.14 eV below the valence-band top, and the hole gains up to 0.14 eV by exchange with itself.", "HSE06 often makes so wide a gap too narrow, by a few tenths of an eV or, in the widest, by over 2 eV, so levels may lie further from one edge or both than is given, and one just inside the true gap may be missed."]}, "run_times": {"this_property": ["Our DFT code, r²SCAN single point (24 atoms, 36 k-points): 24 s on 4 vCPUs (Intel Xeon).", "Our DFT code, HSE06 single point with band energies (24 atoms, 36 k-points, bands at 2 k-points): 3.7 min on 16 vCPUs (Intel Xeon).", "Our DFT code, r²SCAN single point with band energies (24 atoms, 45 k-points, bands at 4 k-points): 35 s on 4 vCPUs (Intel Xeon).", "Our DFT code, r²SCAN DFPT Γ-point phonons, permittivity and Born charges with their ground state (24 atoms, 45 k-points, further k-points of its own for the field's response): 1.9 min on 16 vCPUs (AMD EPYC).", "pydefect, finite-size charge corrections, 21 runs: 1 to 5 s each on 4 vCPUs (AMD EPYC), summing to 71 s.", "Its runs, timed or not, include those on the perfect crystal, and the semilocal search for the defect's structures."]}}